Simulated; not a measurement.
{"formula": "TbVO4", "space_group": "I4_1/amd", "property": "relaxed structure and ground state", "method": {"name": "LAK", "program": "VASP 6.6.1", "in_general": "The crystal is relaxed with density functional theory in VASP, a plane-wave PAW code, using LAK, a meta-GGA functional, with spin. DFT starts from a learned potential's guess (PET-MAD or PET-OMat) where that lies near the starting structure, and from the starting structure too where the guess goes far. A few collinear magnetic orders are tried wherever a moment survives, and the relaxation keeps the starting symmetry unless such an order lowers it. All this is at 0 K, for perfectly ordered crystals, without zero-point energy, spin–orbit coupling, a Hubbard U or long-range dispersion forces. VASP gives the energies, forces and stresses, and our own optimiser moves the atoms and the cell, with the stress corrected for the finite cutoff.", "caveats": ["Holding 4f in the core can leave false steps in formation energy against La and Lu, which keep it in the valence. We haven't measured them in LAK. A frozen 4f shell overstates the lanthanides' contraction. In our r²SCAN tests against measured cells, insulators' volumes were typically 2% too large with Pr or Nd and 1 to 2% too small with Dy to Tm, against 0.5% too large with Y, La or Lu.", "Tb's filled 4f level can really lie above the anions' bands, and narrow the gap greatly. Tb₂O₃'s measured optical gap is 3.8 eV (quoted by Gillen et al., arXiv:1208.0503), while in our test HSE06 gave 5.1 with that shell frozen.", "Our PAW files hold the 4f electrons of Tb in the core, as those of a trivalent ion, so its 4f moments and levels are left out unless a method treats that shell by name."]}, "notes": ["Tb is calculated as trivalent, with its 4f electrons held in the core, so their moment and levels are left out.", "Holding 4f in the core can leave false steps in formation energy against La and Lu, which keep it in the valence. We haven't measured them in LAK. A frozen 4f shell overstates the lanthanides' contraction. In our r²SCAN tests against measured cells, insulators' volumes were typically 2% too large with Pr or Nd and 1 to 2% too small with Dy to Tm, against 0.5% too large with Y, La or Lu. Tb's filled 4f level can really lie above the anions' bands, and narrow the gap greatly. Tb₂O₃'s measured optical gap is 3.8 eV (quoted by Gillen et al., arXiv:1208.0503), while in our test HSE06 gave 5.1 with that shell frozen."], "structure": {"origin_choice": 2, "cell": {"a": 7.188, "c": 6.355}, "sites": [["Tb", "4a", 0, 0.75, 0.125], ["V", "4b", 0, 0.25, 0.375], ["O", "16h", 0, 0.0666, 0.2023]], "relaxed_in": "LAK", "starting_structure": "a measured one from the Crystallography Open Database", "before_relaxation": {"space_group": "I4_1/amd", "origin_choice": 2, "cell": {"a": 7.177, "c": 6.329}, "sites": [["Tb", "4a", 0, 0.75, 0.125], ["V", "4b", 0, 0.25, 0.375], ["O", "16h", 0, 0.065, 0.201]]}}, "values": {"volume_Å3_per_atom": 13.68, "density_g_per_cm3": 5.54, "formation_energy_eV_per_atom": -3.336, "band_gap_eV": 3.4, "least_direct_gap_eV": 3.4, "magnetic_order_without_4f_moments": "none"}, "measured": ["Measured at an unlisted temperature: a = 7.177 Å and c = 6.329 Å (Fuess and Kallel, Journal of Solid State Chemistry 5, 11, 1972; COD 1526059). The relaxed volume is 0.7% larger. In the measured cell, the relaxed fractional coordinates put every atom within 0.02 Å of its measured place."], "notes_on_the_results": {"notes": ["Relaxed TbVO₄: space group I4_1/amd, 12 atoms in the primitive cell, 13.68 Å³ per atom, 5.54 g/cm³", "Neighbours: Tb has 8 O (4 at 2.33 and 4 at 2.46 Å) [distorted TbO₈ triangular dodecahedron]. V has 4 O at 1.71 Å [VO₄ tetrahedron, angles 100 to 114°]. O has 1 V at 1.71 Å and 2 Tb at 2.33 and 2.46 Å. The shortest Tb–V distance is 3.18 Å, Tb–Tb 3.93 Å and V–V 3.93 Å.", "Formation energy: −3.336 eV per atom, from hcp Tb (space group P6_3/mmc, with weak ferromagnetic 5d moments in LAK), bcc V (space group Im-3m, antiferromagnetic in LAK, unlike the real metal) and O₂ molecules.", "Magnetism: no moments survive from a start with parallel spins. Tb's 4f moment is left out, since its 4f electrons are held in the core.", "Band gap (LAK): 3.40 eV, direct, at Γ."]}, "run_times": {"this_calculation": ["VASP, LAK single point, 2 runs (12 atoms): 2.7 min (5×5×5 k-mesh) and 3.5 min (3×3×3 k-mesh, spin-polarised, light settings) on 4 vCPUs (Intel Xeon).", "The learned potential PET-OMat, finite-difference Hessian to precondition DFT's relaxation (12 atoms): 8 s on 4 vCPUs (AMD EPYC).", "VASP, LAK relaxation (12 atoms, 3×3×3 k-mesh, 3 steps): 4.0 min on 4 vCPUs (Intel Xeon).", "VASP, LAK single point with band energies (12 atoms, 4×4×4 k-mesh, bands at 79 k-points): 9.7 min on 4 vCPUs (Intel Xeon).", "Together these used 80 vCPU-minutes."]}}